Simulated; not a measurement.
{"material": "amorphous Al₆₆Si₃₄ oxide", "nominal_atomic_percent": {"Al": 24.72, "O": 62.55, "Si": 12.73}, "how_its_cells_were_made": "The learned potential PET-MAD-S 1.6 cooled 6 melts of about 98 atoms (starting temperature 3600 to 4100 K) at 80 to 91 K/ps, with its pressure corrected to DFT's, to 45% of their starting temperature, and then to 300 K in a few ps. VASP, in r²SCAN+rVV10 without spin, then relaxed each glass's atoms and volume at 0 K. Springs kept the hot anions from pairing. So fast a quench leaves more disorder than a real glass has, and the composition may really crystallise or unmix.", "cell": "Number 5 of 6. One cell's values scatter about the glass's.", "atoms_in_the_cell": {"Al": 24, "O": 60, "Si": 12}, "structure": {"method": "A learned potential's quench, last relaxed in r²SCAN+rVV10 by our DFT code.", "cubic_cell_side_angstrom": 10.424, "positions_angstrom": {"Al": [[8.3, 1.16, 10.12], [7.31, 0.02, 3.52], [2.23, 4.53, 1.95], [1.43, 7.75, 1.29], [6.46, 4.72, 6.92], [9.72, 10.04, 6.15], [2.19, 3.64, 4.94], [5.89, 2.71, 0.58], [0.07, 10.1, 3.01], [9.38, 4.61, 6.34], [8.85, 7.19, 6.94], [4.59, 1.18, 8.3], [10.02, 5.05, 3.43], [3.31, 1.4, 2.16], [5.61, 0.02, 0.76], [1.61, 6.27, 6.86], [6.06, 8.2, 3.32], [7.6, 3.14, 4.45], [8.18, 8.51, 9.21], [3.14, 9.12, 7.2], [6.31, 9.31, 6.51], [4.1, 6.49, 2.53], [0.88, 7.8, 9.02], [2.7, 10.15, 10.19]], "O": [[9.51, 4.42, 1.93], [7.46, 7.29, 10.25], [7.8, 1.89, 8.6], [2.56, 0.81, 3.57], [1.8, 8.06, 7.51], [4.65, 7.33, 4.04], [3.46, 10.23, 8.56], [6.98, 1.2, 0.87], [5.46, 7.27, 1.72], [4.9, 6.55, 9.73], [9.66, 7.92, 8.36], [0.44, 10.32, 4.78], [4.69, 8.32, 6.59], [5.32, 5.73, 6.07], [2.07, 2.62, 1.66], [6.46, 9.42, 4.77], [10.0, 6.79, 3.51], [1.61, 2.65, 8.31], [3.78, 3.09, 4.56], [4.01, 2.54, 7.4], [1.42, 4.58, 0.43], [8.22, 0.49, 6.28], [7.36, 3.68, 0.55], [8.0, 5.59, 6.86], [9.02, 4.2, 4.64], [1.36, 0.8, 0.0], [1.12, 8.98, 2.37], [4.85, 2.31, 2.28], [0.26, 0.5, 7.34], [3.39, 4.77, 8.7], [5.06, 1.5, 9.92], [2.89, 10.24, 5.95], [6.25, 4.02, 3.82], [9.44, 4.78, 9.73], [5.94, 0.57, 7.23], [2.49, 6.49, 1.91], [7.74, 1.61, 3.79], [9.69, 2.39, 0.24], [8.86, 9.38, 3.28], [1.14, 6.0, 8.62], [6.0, 4.42, 8.51], [3.93, 4.75, 2.72], [1.47, 2.09, 5.66], [7.06, 3.0, 6.26], [8.72, 9.96, 9.9], [7.4, 8.35, 7.52], [2.03, 8.53, 10.19], [4.77, 4.09, 0.37], [5.61, 9.06, 10.11], [10.39, 1.22, 2.31], [6.18, 9.71, 2.36], [9.22, 8.36, 5.58], [3.78, 0.05, 1.14], [1.31, 4.44, 3.61], [10.35, 6.07, 6.33], [7.45, 7.22, 3.76], [0.22, 6.96, 0.26], [2.83, 6.67, 5.66], [9.84, 3.09, 6.98], [2.15, 4.42, 6.53]], "Si": [[7.34, 1.56, 7.13], [1.94, 0.6, 4.99], [0.45, 5.48, 9.99], [8.9, 7.85, 3.98], [4.83, 4.95, 9.47], [0.6, 2.06, 7.2], [5.9, 7.53, 0.12], [4.8, 3.53, 3.41], [2.86, 3.57, 7.79], [0.69, 1.81, 1.02], [4.39, 6.94, 5.65], [8.9, 3.9, 0.56]]}}, "density": {"method": "The volume that VASP's r²SCAN+rVV10 gave after the learned potential's quench.", "known_error": "It was 4% from the measured density (root mean square) in 45 oxide glasses and dense films.", "g_per_cm3": 2.85}, "thermal_conductivity": {"method": "Calculated by the harmonic theory of Allen and Feldman, in r²SCAN+rVV10 without spin, by our plane-wave PAW DFT code. That relaxed the cell's atoms again at its volume, to 0.003 eV/Å, and found its force constants by perturbation theory, at 500 eV and Γ. They were interpolated to 4×4×4 wavevectors, with the long-ranged forces of the Born charges. A mode's diffusivity sums its couplings to the others by the heat flux, and we gave that sum's delta function a Gaussian's standard deviation of 1.6 meV, which is four spacings of the lower half of the modes. The modes have Bose–Einstein statistics, and the structure is frozen at every temperature. Anharmonicity, the long free paths of sound waves, any electrons' heat and a film's interfaces are left out.", "known_error": "It usually reads low, and it failed its check on films. For about 55 bulk oxide glasses at room temperature, it gave a median 0.8 of the measured value, and 0.65 to 1.1 for eight in ten. About a quarter of those were measured as diffusivities, which we multiplied by our own heat capacities. For 19 oxide and nitride films the median was 0.8 too, but that range was 0.5 to 1.6, and it predicted the changes between one laboratory's films no better than assuming none. In–Zn and In–Ga–Zn oxides read 0.45 to 0.75, and no oxide of Hf or Zr could be checked. Other temperatures are nearly unchecked, and the cold values can be much lower still, as Si₃N₄'s was at 100 K.", "at_300_k_w_per_m_k": 1.2, "along_x_y_and_z_at_300_k_w_per_m_k": [1.2, 1.29, 1.09], "by_temperature_w_per_m_k": {"100 K": 0.51, "150 K": 0.765, "200 K": 0.953, "250 K": 1.09, "300 K": 1.2, "400 K": 1.33, "500 K": 1.41, "600 K": 1.46}}, "dielectric_response": {"method": "Perturbation theory in r²SCAN+rVV10 by our DFT code, on a shifted 2×2×2 mesh, with the ions' part from the harmonic modes at Γ. One soft mode can dominate that part in a cell.", "known_error": "These weren't themselves checked against measurements. In 356 oxide cells both constants were a median 2% above those of a method in VASP, whose static constant erred by about 25% against measured oxides. That one was 1.6 to 1.8 times too high for five of nine films with much La or Zr, and only 0.4 to 0.6 of the four highest measured constants, those of Nb₂O₅, SrTa₂O₆, LaLuO₃ and a bismuth borate.", "electronic_dielectric_constant": 2.6, "static_dielectric_constant": 6.48, "mean_born_charges_e": {"Al": 2.76, "O": -1.73, "Si": 3.14}}, "run_times": ["r²SCAN+rVV10 relaxation, perturbation theory with a field and Allen–Feldman sums in our DFT code (96 atoms): 345 s on 16 vCPUs (AMD EPYC)."]}